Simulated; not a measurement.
{"material": "amorphous SiO₂/largely crystalline HfO₂ with an oxide layer of 50% Li and 50% Ta", "family": "dipole layers between amorphous silica and largely crystalline hafnia", "design": {"dopant": "Li", "codopant": "Ta", "share": 50}, "added_cations_1e14_per_cm2": {"Li": 3.63, "Ta": 3.63}, "method": "Learned potentials made this structure. NEP89 quenched the two films, and PET-MAD relaxed them, and then, with every mass set to 25 u, melted the middle of the stack at 5000 K, held it at 3200 K for 4.5 ps, cooled it to 1400 K in 9 ps and then to 100 K, and relaxed it. r²SCAN at 500 eV (PAW, Γ point, dipole correction) then relaxed it for up to 12 steps, towards 0.12 eV/Å. Atoms tagged 0 stayed where the potentials put them, and those tagged 2 moved as one body. The undoped stacks' and crystalline oxides' values were calculated beforehand in the DFT code, with the same PAW files. A threshold shift is the vacuum step of a blank, which is the same stack with a layer of HfO₂, less this stack's.", "check_against_measurements": "This method missed its check: for six elements, differences between mean shifts were 0.32 V off, where 0.25 was allowed and predicting no change gives 0.44. That supports a large change's direction, and not its size. The other quantities are unchecked. No measured shift was compared for Li.", "limits": "There is no silicon channel, gate metal or fixed charge, and the layer was put at the interface by hand. The potentials have no explicit long-range electrostatics. PET-MAD's energies favour large dipoles more than r²SCAN's do, so it probably exaggerates differences between layers. The slab's free faces can set its gap. The melt's height is fixed by an assumed volume for each oxide, which the added thickness mostly repeats.", "note": "This is one small glass. Its step scatters from glass to glass by 0.6 to 1.2 V, depending on the layer, so only the mean of many is a prediction. A state's shares are as the DFT code divides it among the atoms, and another division would give other shares.", "zero_of_the_shifts": "The blank only adds HfO₂ to HfO₂, which should shift nothing, yet its vacuum step lies 0.26 ± 0.05 V from that of the stack with no layer, for an unknown cause. So the zero of these shifts is unsure by about that much, and those from the blank were mostly more negative than the measured ones.", "threshold_shift_of_all_cells_V": {"mean": -0.584, "standard_error": 0.069, "cells": 128, "mean_from_the_stack_with_no_layer": -0.319}, "r2SCAN": {"vacuum_step_hafnia_less_silica_eV": -1.355, "slab_gap_eV": 3.786, "highest_filled_state_shares": {"O": 0.94, "Si": 0.04, "Hf": 0.01, "Ta": 0.0, "Li": 0.02}, "lowest_empty_state_shares": {"O": 0.37, "Si": 0.0, "Hf": 0.15, "Ta": 0.47, "Li": 0.01}, "threshold_shift_V": -0.194, "largest_force_left_eV_per_angstrom": 0.083, "dopants": {"Li": {"effective_coordination_number": 2.75, "oxygen_bond_angstrom": 1.952, "share_of_its_oxygens_on_Si": 0.5, "share_of_its_oxygens_on_Hf": 0.58}, "Ta": {"effective_coordination_number": 4.68, "oxygen_bond_angstrom": 1.928, "share_of_its_oxygens_on_Si": 0.26, "share_of_its_oxygens_on_Hf": 0.74}}, "Si_O_Si_bridges": 42, "oxygens_on_one_Si": 12, "O_O_bonds": 0}, "structure_from_the_learned_potentials": {"cell_angstrom": [10.5, 10.5, 29.0], "elements": "O O Si O O O O O O O Si O O O Si Si O O Si Si O O Si Si O O Si O Si Si O Si Si Si Si Si O Si Si O Si O Si O O O O O Si O O O O O O Si O O O O O O O Si O O Si O O O O O Hf O O Hf O O O O O Hf Hf Hf O Hf O O O O Hf O O O Hf O O Hf Hf O O O O O O O Hf O O O Hf Hf Hf O O O O O O O O Hf O O O Hf Hf Hf O Hf O Hf O O Hf O O O O Hf Hf Hf O O Ta O O Ta O Li Ta Li O Li O O O O O Li O Ta O O", "tags": "01011101001011010000100101111100011100000000010100001111011111011111100021121221221111222221221111221121121221112112212122112112122221121122122111111111111111111111", "positions_angstrom": [[8.918, 8.432, 8.597], [6.392, 4.923, 14.729], [9.775, 1.052, 7.363], [7.741, 0.358, 10.717], [9.983, 6.938, 10.652], [5.024, 1.015, 11.124], [4.837, 8.443, 8.195], [9.264, 2.49, 14.883], [6.283, 1.078, 8.81], [0.777, 1.049, 6.776], [7.59, 6.001, 14.811], [5.702, 6.305, 5.766], [10.034, 9.741, 10.735], [4.855, 6.751, 10.198], [7.134, 6.383, 6.638], [8.176, 8.372, 13.151], [3.78, 4.45, 5.511], [2.109, 9.531, 5.651], [1.842, 8.138, 6.492], [5.511, 2.351, 8.165], [0.065, 6.246, 13.214], [2.535, 3.349, 7.465], [4.111, 5.93, 6.162], [8.478, 3.487, 10.697], [6.579, 3.515, 7.942], [7.916, 6.77, 13.461], [9.334, 0.701, 10.443], [2.742, 6.15, 11.75], [10.01, 5.728, 11.813], [9.236, 8.344, 10.289], [4.159, 5.885, 7.786], [8.142, 3.76, 7.664], [2.794, 3.078, 9.034], [0.357, 2.246, 15.04], [2.175, 4.706, 11.295], [2.452, 2.133, 13.07], [8.94, 2.442, 7.064], [2.239, 0.499, 6.349], [9.228, 8.556, 7.006], [8.087, 7.658, 6.237], [5.133, 6.892, 8.629], [8.111, 5.044, 6.639], [3.501, 2.99, 6.2], [4.367, 2.756, 9.234], [4.866, 2.257, 6.69], [9.46, 2.204, 11.096], [2.849, 6.98, 5.843], [5.09, 5.228, 12.292], [3.508, 9.333, 8.524], [3.264, 0.193, 7.63], [6.653, 6.576, 8.181], [2.259, 8.384, 8.061], [4.971, 7.58, 16.404], [6.974, 9.148, 13.955], [0.916, 2.097, 13.524], [3.409, 0.768, 10.746], [0.204, 7.961, 6.549], [2.504, 4.464, 9.747], [6.96, 2.837, 10.777], [8.092, 8.379, 11.513], [7.488, 7.093, 15.989], [9.584, 8.869, 13.892], [8.663, 4.085, 9.175], [6.474, 1.315, 10.43], [3.406, 9.802, 10.062], [8.669, 4.746, 11.71], [4.384, 6.602, 11.764], [2.346, 1.746, 9.901], [8.398, 2.741, 19.379], [9.102, 10.183, 6.754], [2.8, 1.732, 5.418], [9.939, 0.973, 8.983], [10.185, 8.019, 23.155], [6.69, 5.079, 17.798], [5.044, 5.202, 19.878], [6.684, 2.771, 23.158], [1.358, 5.174, 19.873], [1.438, 4.064, 23.53], [3.185, 1.296, 21.768], [3.48, 4.974, 14.768], [10.183, 9.27, 21.572], [3.185, 2.769, 23.156], [8.438, 6.254, 17.76], [10.243, 9.226, 19.498], [4.976, 3.224, 16.047], [6.499, 9.295, 19.434], [8.435, 1.625, 23.582], [3.185, 6.546, 21.77], [6.686, 6.546, 21.77], [8.433, 9.314, 23.53], [8.435, 5.433, 22.057], [8.404, 10.045, 19.831], [10.186, 6.548, 21.766], [1.434, 1.623, 23.58], [1.494, 0.943, 17.804], [10.289, 7.274, 16.294], [3.487, 2.342, 14.276], [10.043, 3.817, 19.471], [3.185, 8.02, 23.157], [4.934, 1.623, 23.581], [9.74, 7.435, 18.827], [7.103, 2.051, 16.616], [10.184, 1.297, 21.769], [3.23, 10.071, 17.66], [2.832, 7.541, 17.77], [4.935, 6.873, 23.582], [5.047, 6.35, 18.204], [6.684, 9.269, 21.573], [10.184, 4.02, 21.575], [1.876, 8.718, 15.218], [5.189, 1.538, 17.308], [6.771, 3.852, 19.487], [6.686, 8.018, 23.157], [1.444, 7.946, 19.859], [10.167, 5.078, 17.863], [4.93, 4.064, 23.53], [8.431, 4.066, 23.532], [1.205, 3.46, 15.76], [6.685, 1.296, 21.77], [3.324, 4.986, 17.65], [8.437, 6.873, 23.582], [4.935, 0.183, 22.057], [6.987, 7.628, 18.382], [1.492, 0.019, 19.792], [3.184, 4.02, 21.572], [1.105, 6.522, 18.457], [6.599, 8.972, 15.985], [1.433, 0.184, 22.054], [6.156, 10.19, 17.602], [4.934, 5.434, 22.057], [4.934, 9.314, 23.53], [8.433, 0.185, 22.057], [6.684, 4.019, 21.574], [3.12, 2.038, 17.23], [3.163, 9.029, 19.513], [1.433, 9.314, 23.528], [5.427, 2.49, 18.921], [8.394, 5.3, 19.836], [3.185, 9.268, 21.572], [10.185, 2.77, 23.158], [4.868, 3.918, 13.713], [1.434, 5.434, 22.057], [1.433, 6.873, 23.582], [4.828, 10.37, 19.96], [3.134, 3.798, 16.19], [0.697, 2.43, 18.697], [4.723, 9.869, 15.362], [7.533, 3.16, 15.237], [2.751, 0.782, 12.226], [10.435, 5.654, 14.991], [10.262, 9.043, 15.732], [5.144, 9.394, 13.29], [6.53, 2.59, 13.81], [3.275, 4.194, 19.667], [8.653, 4.953, 15.511], [2.861, 3.498, 12.201], [0.601, 0.866, 15.879], [0.407, 9.644, 17.61], [4.44, 7.882, 12.663], [1.726, 7.228, 13.078], [4.812, 7.88, 19.499], [3.425, 8.781, 16.239], [0.596, 4.611, 11.328], [8.561, 9.516, 16.284]]}, "structure_after_r2SCAN": {"cell_angstrom": [10.5, 10.5, 29.0], "elements": "O O Si O O O O O O O Si O O O Si Si O O Si Si O O Si Si O O Si O Si Si O Si Si Si Si Si O Si Si O Si O Si O O O O O Si O O O O O O Si O O O O O O O Si O O Si O O O O O Hf O O Hf O O O O O Hf Hf Hf O Hf O O O O Hf O O O Hf O O Hf Hf O O O O O O O Hf O O O Hf Hf Hf O O O O O O O O Hf O O O Hf Hf Hf O Hf O Hf O O Hf O O O O Hf Hf Hf O O Ta O O Ta O Li Ta Li O Li O O O O O Li O Ta O O", "tags": "01011101001011010000100101111100011100000000010100001111011111011111100021121221221111222221221111221121121221112112212122112112122221121122122111111111111111111111", "positions_angstrom": [[8.918, 8.432, 8.597], [6.017, 4.956, 14.631], [9.775, 1.052, 7.363], [7.704, 0.38, 10.732], [9.817, 6.953, 10.669], [4.986, 0.977, 11.102], [4.837, 8.443, 8.195], [8.792, 2.246, 14.402], [6.283, 1.078, 8.81], [0.777, 1.049, 6.776], [7.28, 5.982, 14.595], [5.702, 6.305, 5.766], [9.946, 9.733, 10.754], [4.794, 6.781, 10.188], [7.134, 6.383, 6.638], [7.826, 8.391, 12.992], [3.78, 4.45, 5.511], [2.109, 9.531, 5.651], [1.842, 8.138, 6.492], [5.511, 2.351, 8.165], [-0.103, 6.22, 13.202], [2.535, 3.349, 7.465], [4.111, 5.93, 6.162], [8.421, 3.482, 10.679], [6.579, 3.515, 7.942], [7.561, 6.792, 13.253], [9.29, 0.705, 10.432], [2.538, 6.207, 11.623], [9.86, 5.737, 11.793], [9.122, 8.365, 10.275], [4.159, 5.885, 7.786], [8.142, 3.76, 7.664], [2.794, 3.078, 9.034], [-0.115, 2.184, 14.657], [2.011, 4.745, 11.208], [2.192, 2.126, 12.968], [8.94, 2.442, 7.064], [2.239, 0.499, 6.349], [9.228, 8.556, 7.006], [8.087, 7.658, 6.237], [5.133, 6.892, 8.629], [8.111, 5.044, 6.639], [3.501, 2.99, 6.2], [4.367, 2.756, 9.234], [4.866, 2.257, 6.69], [9.41, 2.213, 11.07], [2.849, 6.98, 5.843], [4.806, 5.298, 12.287], [3.508, 9.333, 8.524], [3.264, 0.193, 7.63], [6.653, 6.576, 8.181], [2.259, 8.384, 8.061], [4.506, 7.698, 16.138], [6.637, 9.151, 13.82], [0.613, 2.007, 13.22], [3.378, 0.759, 10.732], [0.204, 7.961, 6.549], [2.439, 4.466, 9.699], [6.907, 2.84, 10.753], [7.855, 8.417, 11.355], [7.209, 7.053, 15.799], [9.234, 8.882, 13.724], [8.663, 4.085, 9.175], [6.432, 1.316, 10.432], [3.36, 9.792, 10.058], [8.54, 4.727, 11.713], [4.173, 6.673, 11.7], [2.332, 1.751, 9.89], [7.719, 3.02, 19.118], [9.102, 10.183, 6.754], [2.8, 1.732, 5.418], [9.939, 0.973, 8.983], [9.509, 8.221, 22.902], [5.964, 5.368, 17.662], [4.269, 5.384, 19.617], [6.009, 2.974, 22.904], [0.64, 5.372, 19.62], [0.762, 4.267, 23.276], [2.509, 1.498, 21.515], [2.758, 5.149, 14.537], [9.507, 9.473, 21.318], [2.509, 2.972, 22.902], [7.739, 6.461, 17.781], [9.637, 9.437, 19.245], [4.276, 3.63, 15.974], [5.882, 9.606, 19.17], [7.759, 1.828, 23.329], [2.509, 6.749, 21.517], [6.01, 6.748, 21.516], [7.758, 9.517, 23.276], [7.759, 5.636, 21.804], [7.79, 10.278, 19.594], [9.51, 6.751, 21.513], [0.758, 1.826, 23.327], [0.928, 1.132, 17.579], [10.232, 7.417, 16.131], [3.008, 2.419, 14.312], [9.413, 4.019, 19.193], [2.509, 8.222, 22.904], [4.259, 1.826, 23.328], [9.129, 7.678, 18.571], [6.519, 2.377, 16.296], [9.508, 1.5, 21.516], [2.748, 10.316, 17.385], [2.405, 7.786, 17.576], [4.26, 7.076, 23.328], [4.305, 6.607, 17.994], [6.008, 9.472, 21.32], [9.508, 4.223, 21.322], [1.544, 8.934, 14.927], [4.599, 1.769, 16.962], [6.049, 4.045, 19.24], [6.01, 8.221, 22.903], [0.848, 8.146, 19.542], [9.452, 5.297, 17.599], [4.255, 4.267, 23.277], [7.756, 4.268, 23.278], [0.547, 3.488, 15.414], [6.009, 1.499, 21.517], [2.327, 5.272, 17.414], [7.761, 7.076, 23.329], [4.259, 0.386, 21.804], [6.397, 8.024, 17.989], [0.899, 0.241, 19.55], [2.509, 4.222, 21.318], [0.539, 6.725, 18.115], [6.25, 9.019, 15.87], [0.758, 0.387, 21.801], [5.662, 10.461, 17.322], [4.259, 5.637, 21.804], [4.258, 9.516, 23.277], [7.758, 0.387, 21.803], [6.009, 4.221, 21.32], [2.508, 2.287, 17.064], [2.569, 9.249, 19.25], [0.757, 9.517, 23.274], [4.843, 2.609, 18.626], [7.7, 5.544, 19.65], [2.509, 9.471, 21.319], [9.509, 2.972, 22.904], [4.37, 4.08, 13.729], [0.758, 5.637, 21.804], [0.758, 7.076, 23.329], [4.18, 10.603, 19.706], [2.398, 4.011, 15.996], [-0.018, 2.595, 18.378], [4.383, 10.036, 15.127], [7.168, 3.159, 14.794], [2.711, 0.796, 12.21], [10.122, 5.516, 14.89], [9.944, 9.144, 15.511], [4.833, 9.514, 13.157], [5.894, 2.651, 13.569], [2.474, 4.452, 19.443], [8.356, 4.817, 14.967], [2.649, 3.516, 12.148], [0.173, 0.87, 15.586], [-0.057, 9.804, 17.408], [4.158, 7.949, 12.606], [1.644, 7.027, 13.228], [4.277, 8.12, 19.302], [3.051, 9.013, 15.978], [0.437, 4.646, 11.219], [8.201, 9.528, 16.097]]}, "run_times": ["melt and quench of 2 cells with the learned potential PET-MAD, 64 runs (164 atoms): 1,994 to 6,087 s each on 4 vCPUs (AMD EPYC, Intel Xeon).", "r²SCAN relaxation, 128 runs (164 atoms): 133 to 857 s each on 16 vCPUs (AMD EPYC, Intel Xeon).", "HSE06 single point, 4 runs (164 atoms): 592 to 781 s each on 16 vCPUs (AMD EPYC, Intel Xeon)."]}